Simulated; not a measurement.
{"formula": "Fe4OF6", "space_group": "C2/c", "property": "band gap and magnetic moments under pressure", "method": {"name": "r²SCAN+U (U = 2.5 eV on Fe), from cells of slightly less and more volume with the shape and atoms relaxed, at 0 K", "program": "dft", "known_error": "In our tests of r²SCAN on nine mostly stiff crystals without moments, the gap's dE/d ln V was on average 1.0 eV from the measured one and its dE/dP 7 meV per GPa, though a soft crystal's error per GPa can be many times that, and those tests say nothing of a magnet's slopes."}, "notes": ["The remaining notes are on the crystal's structure and ground state.", "In our tests on five chlorides and bromides, the gap in r²SCAN with a U was up to 1.5 eV too narrow. We have tested no fluoride, whose gap may be several eV too narrow.", "r²SCAN+U can choose the wrong magnetic order, or give one to a crystal that really has none."], "caution": "The crystal's structure or ground state is in some doubt; see the notes after the results.", "values": {"gap_slope_with_pressure_meV_per_GPa": 9.8, "gap_slope_with_log_volume_eV": -1.13, "least_direct_gap_slope_with_log_volume_eV": -1.19, "log_moment_slope_with_log_volume": 0.06, "hydrostatic_bulk_modulus_GPa": 116}, "structure": {"cell": {"a": 9.873, "b": 10.068, "c": 5.113, "beta": 88.44}, "sites": [["Fe", "8f", 0.1138, 0.1407, 0.0307], ["Fe", "8f", 0.1283, 0.3819, 0.4437], ["O", "4e", 0, 0.255, 0.25], ["F", "4e", 0, 0.5441, 0.25], ["F", "4e", 0, 0.9651, 0.25], ["F", "8f", 0.2104, 0.2705, 0.7465], ["F", "8f", 0.2379, 0.4681, 0.1289]], "relaxed_in": "r²SCAN+U (U = 2.5 eV on Fe)", "starting_structure": "a calculated one from the Materials Project"}, "ground_state": {"method": "r²SCAN+U", "program": "dft", "energy_above_hull_meV_per_atom": 36, "band_gap_eV": 2.39, "magnetic_order": "antiferromagnetic"}, "notes_on_the_results": {"notes": ["With 2% less and more volume (steps of 0.02 in ln V), and the shape and atoms relaxed, in the same magnetic order, the pressure changes by +2.43 and −2.21 GPa, which is a bulk modulus of 116 GPa. Each 1% of volume changes a by 0.34%, b by 0.34% and c by 0.32%, and the angles too.", "The r²SCAN+U gap changes by +24 meV when squeezed and by −21 meV when stretched, so dE/d ln V is −1.13 eV and dE/dP is 9.8 meV per GPa.", "The least direct gap changes by +25 meV when squeezed and by −22 meV when stretched, so its dE/d ln V is −1.19 eV and its dE/dP is 10.2 meV per GPa.", "The integral of the spin density's size, which is 1.41 μB per atom, changes by −0.13% when squeezed and by +0.12% when stretched, so d ln m/d ln V is 0.06.", "The remaining notes are on the crystal's structure and ground state.", "The lowest calculated mixture of competing phases rests on the fitted energy of Fe, with which that metal's compounds are usually off by 0.1 eV for each of its atoms, and seldom by over 0.3. Alloys and other metal-rich compounds of Fe are left out in r²SCAN+U, and one of them might lower the mixture."]}, "run_times": {"this_property": ["r²SCAN+U relaxation in a fixed cell, 7 runs (22 atoms, 144 k-points, spin-polarised): from 51 s (1 step) to 3.6 min (5 steps) on 16 vCPUs, summing to 13 min.", "r²SCAN+U single point with band energies, 3 runs (22 atoms, 144 k-points, spin-polarised): from 26 s to 47 s (both of those: bands at 26 k-points) on 16 vCPUs (AMD EPYC), summing to 1.9 min.", "Together these used 4.1 vCPU-hours."]}}